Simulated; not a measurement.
{"formula": "Ba3GeO5", "space_group": "P-43m", "property": "phonon spectrum", "method": {"name": "harmonic phonons by finite displacements in r²SCAN", "program": "Our DFT code for the forces and phonopy 4.13 for the interpolation, with our own scripts for the force constants and sums", "known_error": "In our tests of r²SCAN, 11 of 136 crystals with a measured structure had an imaginary mode, and in 7 crystals whose lowest mode was at 20i to 73i cm⁻¹, VASP's lay within 9 cm⁻¹ of it."}, "notes": ["The force constants are from frozen waves at 6 distinct wavevectors, on a superlattice that is at least 19 Å across.", "The LO–TO splitting is from Born charges and ε∞ found by perturbation theory in our DFT code with r²SCAN.", "The zone's boundary is listed only where a wave doubles the cell.", "The dispersion's lines are in the reciprocal axes of the conventional cell, and run from Γ up to the wave that doubles the primitive cell. A point with * is interpolated, which is least sure for the lowest branches, and can make a real mode imaginary. At ζ = 0 the longitudinal modes have their shift for that direction.", "A negative frequency is an imaginary one.", "The remaining notes are on the crystal's structure and ground state.", "The gap in r²SCAN is typically 20 to 30% too narrow, by our tests."], "caution": "Some of these results are doubtful; see the notes after them.", "values": {"has_imaginary_modes": true, "most_imaginary_frequency_cm-1": -42, "most_imaginary_at": "R", "highest_frequency_cm-1": 747, "optical_frequencies_at_gamma_cm-1": [47, 47, 47, 102, 102, 102, 155, 155, 155, 157, 157, 157, 189, 189, 189, 353, 353, 353, 354, 354, 695, 695, 695, 745], "frequencies_at_zone_boundary_cm-1": {"R": [-42, -42, -42, 63, 63, 95, 95, 95, 157, 157, 157, 165, 165, 165, 166, 286, 286, 286, 298, 298, 385, 385, 385, 708, 708, 708, 744], "M": [48, 58, 58, 60, 92, 96, 96, 125, 139, 140, 140, 162, 173, 173, 173, 198, 285, 296, 296, 308, 370, 393, 393, 708, 709, 709, 746], "X": [55, 55, 59, 59, 93, 102, 102, 102, 112, 140, 140, 163, 163, 173, 197, 197, 227, 267, 308, 352, 352, 380, 410, 695, 695, 740, 747]}, "dispersion_cm-1": {"(ζ, 0, 0)": {"ζ = 0": [0, 0, 0, 47, 47, 47, 102, 102, 115, 155, 155, 155, 157, 157, 171, 189, 189, 265, 353, 353, 354, 354, 412, 695, 695, 742, 746], "ζ = 1/4*": [28, 28, 58, 58, 61, 79, 100, 100, 118, 149, 149, 160, 160, 178, 184, 195, 195, 265, 336, 352, 352, 367, 411, 695, 695, 740, 747], "ζ = 1/2": [55, 55, 59, 59, 93, 102, 102, 102, 112, 140, 140, 163, 163, 173, 197, 197, 227, 267, 308, 352, 352, 380, 410, 695, 695, 740, 747]}, "(ζ, ζ, 0)": {"ζ = 0": [0, 0, 0, 47, 47, 47, 102, 102, 115, 155, 155, 155, 157, 157, 171, 189, 189, 265, 353, 353, 354, 354, 412, 695, 695, 742, 746], "ζ = 1/4": [33, 54, 58, 65, 84, 92, 93, 101, 128, 147, 148, 157, 164, 164, 187, 196, 242, 274, 317, 333, 356, 382, 406, 696, 701, 732, 747], "ζ = 1/2": [48, 58, 58, 60, 92, 96, 96, 125, 139, 140, 140, 162, 173, 173, 173, 198, 285, 296, 296, 308, 370, 393, 393, 708, 709, 709, 746]}, "(ζ, ζ, ζ)": {"ζ = 0": [0, 0, 0, 47, 47, 47, 102, 102, 115, 155, 155, 155, 157, 157, 171, 189, 189, 265, 353, 353, 354, 354, 412, 695, 695, 742, 746], "ζ = 1/4*": [18, 39, 39, 84, 84, 94, 94, 111, 130, 150, 150, 154, 155, 178, 178, 250, 250, 270, 311, 311, 376, 376, 402, 701, 701, 726, 746], "ζ = 1/2": [-42, -42, -42, 63, 63, 95, 95, 95, 157, 157, 157, 165, 165, 165, 166, 286, 286, 286, 298, 298, 385, 385, 385, 708, 708, 708, 744]}}, "density_of_states": {"bin_width_cm-1": 40, "percent_of_modes": [3, 12, 14, 15, 12, 3, 5, 7, 4, 8, 2, 0, 0, 0, 0, 0, 0, 8, 6], "percent_imaginary": 0.6}, "mean_frequency_cm-1": null, "zero_point_energy_meV_per_atom": null, "vibrational_entropy_J_per_K_mol_atoms": null, "isochoric_heat_capacity_J_per_K_mol_atoms": null}, "structure": {"cell": {"a": 5.57}, "sites": [["Ba", "3c", 0, 0.5, 0.5], ["Ge", "1a", 0, 0, 0], ["O", "1b", 0.5, 0.5, 0.5], ["O", "4e", 0.1828, 0.1828, 0.1828]], "relaxed_in": "r²SCAN", "starting_structure": "a calculated one from the Open Quantum Materials Database"}, "ground_state": {"method": "r²SCAN", "program": "our DFT code", "energy_above_hull_meV_per_atom": 73, "magnetic_order": "none"}, "notes_on_the_results": {"notes": ["There are imaginary modes at 1 of the 6 wavevectors that were calculated. The lowest calculated mode is 42i cm⁻¹ at R. It has 74% of its kinetic energy on Ba and 26% on O. O moves furthest. So the crystal would distort at 0 K, unless zero-point motion prevents it. Heat can make such a structure stable, which harmonic phonons can't show.", "The optical frequencies at Γ are without the shift of the longitudinal modes, which takes none above the highest.", "The sums over the modes don't count as values, since they need every mode to be real. With every imaginary mode, which is 0.6% of all, taken as a real one of the same size, the sums over the zone give a mean frequency of 262 cm⁻¹, a zero-point energy of 48.8 meV per atom, and at 298 K an entropy of 30.0 and a heat capacity of 21.0 J/(K·mol of atoms). The lowest gap in the spectrum runs from 412 to 695 cm⁻¹.", "The remaining notes are on the crystal's structure and ground state.", "The crystal lies 73 meV per atom above another structure of this formula, one from the Materials Project in space group P4/ncc."]}, "run_times": {"this_property": ["Our DFT code, r²SCAN single point, 5 runs (9 atoms, 128 k-points): 9 to 19 s each on 4 vCPUs (AMD EPYC), summing to 83 s.", "Our DFT code, r²SCAN single point, 27 runs: from 10 s (18 atoms, 64 k-points) to 29 s (36 atoms, 32 k-points) on 16 vCPUs (AMD EPYC), summing to 8.4 min.", "Our DFT code, r²SCAN DFPT permittivity and Born charges with their ground state (9 atoms, 5×5×5 k-mesh, further k-points of its own for the field's response): 20 s on 4 vCPUs (AMD EPYC).", "phonopy, phonon spectrum and thermal properties from given force constants (9 atoms): 2 s on 4 vCPUs (AMD EPYC).", "phonopy, phonon density of states from given force constants (9 atoms): 3 s on 4 vCPUs (AMD EPYC).", "phonopy, phonon dispersion from given force constants (9 atoms): 2 s on 4 vCPUs (AMD EPYC).", "Together these used 2.4 vCPU-hours."]}}